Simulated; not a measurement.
{"formula": "CaLa4Y3Se8", "space_group": "R-3m", "property": "electric field gradients and quadrupole couplings", "method": {"name": "r²SCAN+rVV10", "program": "dft", "known_error": "In our tests on 74 crystals, 83 quadrupole couplings of various elements lay typically 10% from the measured ones, and within 25% four times in five, though small ones can be far off."}, "notes": ["The gradients are for atoms at rest. Vzz is the tensor's principal value of largest size. A coupling is the size of eQVzz/h, for the isotope's tabulated quadrupole moment Q (Stone, IAEA, INDC(NDS)-0833, 2021). A site's number counts its element's sites in the structure's order."], "caution": "Some of these results are doubtful; see the notes after them.", "values": {"sites": {"Ca": {"Vzz_1e21_V_per_m2": 0.15, "asymmetry": 0.0, "isotope": "43Ca", "quadrupole_coupling_size_MHz": 0.152, "highest_NQR_line_MHz": 0.032}, "La1": {"Vzz_1e21_V_per_m2": -2.08, "asymmetry": 0.0, "Vzz_axis": "along c", "isotope": "139La", "quadrupole_coupling_size_MHz": 10.4, "highest_NQR_line_MHz": 2.22}, "La2": {"Vzz_1e21_V_per_m2": -1.75, "asymmetry": 0.07, "Vzz_axis": "along c", "isotope": "139La", "quadrupole_coupling_size_MHz": 8.72, "highest_NQR_line_MHz": 1.87}, "Y": {"Vzz_1e21_V_per_m2": -0.33, "asymmetry": 0.86}, "Se1": {"Vzz_1e21_V_per_m2": -0.08, "asymmetry": 0.0}, "Se2": {"Vzz_1e21_V_per_m2": -1.46, "asymmetry": 0.02}}}, "structure": {"cell": {"a": 8.32, "c": 20.806}, "sites": [["Ca", "3a", 0, 0, 0], ["La", "3b", 0, 0, 0.5], ["La", "9d", 0.5, 0, 0.5], ["Y", "9e", 0.5, 0, 0], ["Se", "6c", 0, 0, 0.2565], ["Se", "18h", 0.1661, 0.8339, 0.5897]], "relaxed_in": "r²SCAN+rVV10", "starting_structure": "a calculated one from the Alexandria database"}, "ground_state": {"method": "r²SCAN+rVV10", "program": "dft", "energy_above_hull_meV_per_atom": 14, "magnetic_order": "none"}, "notes_on_the_results": {"notes": ["At La2, a coarser mesh of k-points changes the gradient by 8%.", "At Ca, Y, Se1 and Se2, a coarser mesh of k-points may change the gradient by up to a quarter, or by 0.04 × 10²¹ V/m² where it is small.", "Where the asymmetry is near 1, Vzz's sign and axis say little."]}, "run_times": {"this_property": ["r²SCAN+rVV10 single point with electric field gradients, 2 runs (16 atoms): 15 s (6×6×6 k-mesh) and 31 s (8×8×8 k-mesh) on 16 vCPUs."]}}